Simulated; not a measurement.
{"formula": "BaCaCuGe2Si", "space_group": "Fmmm", "property": "relaxed structure and formation energy", "method": {"name": "r²SCAN", "program": "dft", "known_error": "On alloys and other crystals with few anions or none in our tests, it missed measured formation enthalpies by 0.05 eV per atom and volumes by 1.5% on average. Its competing phases and elements may have used any of our builds. Put on one zero, their energies agreed within 0.13 meV per atom in nine of ten, but about one magnetic run in fifty ended in another state."}, "notes": ["A learned potential took the relaxation's first steps, and DFT finished it. No distortion of lower symmetry was looked for, except any that an order of spins or orbitals brings, so the crystal may be unstable against one.", "The hull is built from a list of measured and predicted phases of these elements, in the same method. Most of those were relaxed by a learned potential and then loosely by DFT, which in a few left the potential's cell as it was.", "In our tests the cohesive energies of 22 transition metals missed by 0.4 eV per atom on average, and a compound carries its elements' errors in proportion.", "The states at the Fermi level are averaged over about 0.1 eV.", "Our list of phases has no other structure of this formula, so none was compared."], "values": {"formation_energy_eV_per_atom": -0.561, "energy_above_hull_meV_per_atom": 29, "cohesive_energy_eV_per_atom": 3.97, "band_gap_eV": 0.0, "states_at_fermi_level_per_eV_per_atom": 0.16, "unenhanced_sommerfeld_coefficient_mJ_per_K2_per_mol_of_atoms": 0.38, "density_g_per_cm3": 4.82, "volume_Å3_per_atom": 23.78, "magnetic_order": "none", "dimensions_of_bonding": 3, "is_polar": false, "nearest_neighbours_Å": {"Cu–Si": 2.25, "Cu–Ge": 2.39, "Ca–Ge": 3.3, "Ba–Ge": 3.41}, "neighbours": {"Ba": "8 Ge (4 at 3.41 and 4 at 3.42 Å), 2 Si at 3.42 Å and 2 Cu at 3.43 Å", "Ca": "4 Ge at 3.30 Å, 4 Si at 3.35 Å and 4 Cu at 3.35 Å", "Cu": "1 Si at 2.25 Å, 2 Ge at 2.39 Å, 4 Ca at 3.35 Å and 2 Ba at 3.43 Å", "Ge": "1 Cu at 2.39 Å, 1 Si at 2.43 Å, 1 Ge at 2.59 Å, 2 Ca at 3.30 Å and 4 Ba (2 at 3.41 and 2 at 3.42 Å)", "Si": "1 Cu at 2.25 Å, 2 Ge at 2.43 Å, 4 Ca at 3.35 Å and 2 Ba at 3.42 Å"}, "lowest_mixture_of_other_formulas": [{"formula": "Ba2CuGe3", "space_group": "Fmmm", "share_of_atoms": 0.4, "formation_energy_eV_per_atom": -0.602, "structure_is_from": "OQMD"}, {"formula": "Ca2CuSi3", "space_group": "Fmmm", "share_of_atoms": 0.2, "formation_energy_eV_per_atom": -0.568, "structure_is_by_analogy": true}, {"formula": "CaCu2Si2", "space_group": "I4/mmm", "share_of_atoms": 0.167, "formation_energy_eV_per_atom": -0.432, "structure_is_from": "the Materials Project"}, {"formula": "CaGe", "space_group": "Cmcm", "share_of_atoms": 0.133, "formation_energy_eV_per_atom": -0.757, "structure_is_from": "the Materials Project"}, {"formula": "BaGe2", "space_group": "Pnma", "share_of_atoms": 0.1, "formation_energy_eV_per_atom": -0.631, "structure_is_from": "the Materials Project"}], "energy_above_that_mixture_meV_per_atom": 29}, "structure": {"cell": {"a": 8.402, "b": 9.43, "c": 14.406}, "sites": [["Ba", "8h", 0, 0.2479, 0], ["Ca", "8f", 0.25, 0.25, 0.25], ["Cu", "8i", 0, 0, 0.3287], ["Ge", "16n", 0.2485, 0, 0.4101], ["Si", "8i", 0, 0, 0.1728]], "relaxed_in": "r²SCAN", "before_relaxation": {"source": "a calculated one from the Open Quantum Materials Database", "space_group": "Fmmm", "cell": {"a": 8.466, "b": 9.449, "c": 14.541}, "sites": [["Ba", "8h", 0, 0.2463, 0], ["Ca", "8f", 0.25, 0.25, 0.25], ["Cu", "8i", 0, 0, 0.3281], ["Ge", "16n", 0.2481, 0, 0.4101], ["Si", "8i", 0, 0, 0.1723]]}}, "notes_on_the_results": {"notes": ["The formation energy is relative to bcc Ba, fcc Ca, fcc Cu, diamond Ge and diamond Si.", "No moments survive from a start with parallel spins.", "It has no gap, as the valence and conduction bands overlap, by at least 0.62 eV."]}, "run_times": {"relaxation_and_ground_state": ["The learned potential PET-MAD, first guess at the structure, which DFT may not use (12 atoms): 13 s on 4 vCPUs (Intel Xeon).", "r²SCAN single point, 3 runs (12 atoms): from 16 s (32 k-points, spin-polarised) to 34 s (128 k-points, spin-polarised, light settings) on 4 vCPUs (AMD EPYC), summing to 70 s.", "r²SCAN single point (12 atoms, 360 k-points): 10 s on 16 vCPUs (AMD EPYC).", "r²SCAN relaxation (12 atoms, 147 k-points, 6 steps): 8 s on 16 vCPUs (AMD EPYC).", "r²SCAN single point with band energies, 4 runs (12 atoms, 189 k-points): from 11 s (bands at 136 k-points) to 17 s (bands at 452 k-points) on 16 vCPUs (AMD EPYC), summing to 52 s.", "Together these used 24 vCPU-minutes."]}}